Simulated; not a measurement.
{"formula": "Sc4MgCu", "space_group": "P4/mmm", "property": "a calculation that gave no result", "of": {"calculation": "magnetocrystalline anisotropy", "settings": {"functional": "r2SCAN", "self-consistent": false}}, "method": {"name": "magnetocrystalline anisotropy, for the crystal as relaxed in r²SCAN", "program": "dft"}, "notes": ["The remaining notes are on the crystal's structure and ground state.", "r²SCAN can give a metal moments that are too large, or that the real one lacks, and can choose the wrong order."], "caution": "The crystal's structure or ground state is in some doubt; see the notes after the results.", "structure": {"cell": {"a": 3.281, "c": 12.186}, "sites": [["Sc", "2g", 0, 0, 0.3685], ["Sc", "2h", 0.5, 0.5, 0.1824], ["Mg", "1a", 0, 0, 0], ["Cu", "1d", 0.5, 0.5, 0.5]], "relaxed_in": "r²SCAN", "starting_structure": "a calculated one from the Alexandria database"}, "ground_state": {"method": "r²SCAN", "program": "dft", "energy_above_hull_meV_per_atom": 37, "magnetic_order": "ferromagnetic", "kind_of_order_is_decided_in_this_method": false}, "notes_on_the_results": {"notes": ["The anisotropy is not settled, since the spins' response to spin–orbit coupling could not be solved.", "The remaining notes are on the crystal's structure and ground state.", "The magnetic order is undecided, since the lowest states are too close to rank with confidence."]}, "run_times": {"this_calculation": ["r²SCAN single point with force-theorem magnetic anisotropy, stopped by an error (6 atoms, 363 k-points, spin-polarised): 20 s on 16 vCPUs (AMD EPYC)."]}}